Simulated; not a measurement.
{"formula": "V2WO8", "space_group": "Cm", "property": "point defect", "of": {"defect": "O vacancy", "site": ["O", "2a", 0.0007, 0, 0.6158]}, "method": {"name": "r²SCAN supercell at one k-point, searched from several starting structures in PBEsol, corrected for its size, and set against HSE06's band edges", "program": "VASP 6.6.1, with our DFT code for the band edges and the permittivity, and pydefect 0.10.1 for the correction", "known_error": "Seven anion vacancies' levels were 0.6 eV from measured ones on average; formation energies were 0.5 eV off for Schottky and Frenkel pairs, nearly all in halides, and a like calculation of neutral oxygen vacancies was 0.8 eV off."}, "notes": ["In such a compound of V and W, HSE06's gap may be too wide as well as too narrow, and the levels' depths err with it. The edges' error also passes into the formation energies of charged states, and of those with a shallow or localised carrier.", "The remaining notes are on the crystal's structure and ground state.", "The gap in r²SCAN is typically 20 to 30% too narrow, by our tests."], "caution": "Some of these results are doubtful; see the notes after them.", "structure": {"cell": {"a": 18.967, "b": 3.665, "c": 4.107, "beta": 90.12}, "sites": [["V", "2a", 0, 0, 0], ["V", "2a", 0.3792, 0, 0.2066], ["W", "2a", 0.1899, 0, 0.0252], ["O", "2a", 0.0007, 0, 0.6158], ["O", "2a", 0.0908, 0, 0.0978], ["O", "2a", 0.1898, 0, 0.6052], ["O", "2a", 0.2884, 0, 0.1023], ["O", "2a", 0.3777, 0, 0.5907], ["O", "2a", 0.4806, 0, 0.0955], ["O", "2a", 0.6894, 0, 0.1147], ["O", "2a", 0.8981, 0, 0.112]], "relaxed_in": "r²SCAN", "starting_structure": "a calculated one from the Alexandria database"}, "values": {"host_band_gap_eV": 2.67, "stable_charges": [2, 1, 0], "further_charges_may_be_stable": true, "transition_levels": [{"charges": "+2/+1", "above_valence_band_eV": 2.4, "below_conduction_band_eV": 0.27, "kind": "electron localised at the defect"}, {"charges": "+1/0", "above_valence_band_eV": null, "below_conduction_band_eV": null}], "formation_energy_with_fermi_level_at_valence_band_top_eV": {"+2": -4.61, "+1": -2.21, "0": null}, "formation_energy_with_fermi_level_in_mid_gap_eV": -1.94, "growth_for_these_energies": {"favours_the_defect": "most", "chemical_potentials_from_elements_at_0_K_eV": {"O": -1.4}, "in_equilibrium_with": ["the phases into which the crystal would decompose, in its place", "solid V₂O₅ from our own calculations", "solid V₆O₁₃ from the Materials Project"]}, "opposite_growth": {"chemical_potentials_from_elements_at_0_K_eV": {"O": -1.1}, "in_equilibrium_with": ["the phases into which the crystal would decompose, in its place", "O₂ gas at 1000 K and 1 bar"], "adds_to_formation_energy_eV": 0.3}, "unpaired_electrons": {"+2": 0, "+1": 1}, "capture_of_a_carrier": {"charge_before": 1, "captures": "hole", "zero_phonon_line_eV": 2.4, "relaxation_energy_eV": 0.7, "mean_phonon_energy_meV": 91, "huang_rhys_factor": 7.7, "classical_barrier_to_nonradiative_capture_eV": 1.04, "emission_peak_if_radiative_eV": 1.7, "emission_width_at_300_K_eV": 0.61}}, "ground_state": {"method": "r²SCAN", "program": "our DFT code", "energy_above_hull_meV_per_atom": 25, "magnetic_order": "none"}, "notes_on_the_results": {"notes": ["Charges from +2 to 0 were calculated, in a supercell of 99 atoms whose images lie 11.0 Å apart. There, at one mean-value k-point, away from Γ, VASP relaxed six defect structures with PBEsol, and then, with r²SCAN, the best at each charge that the defect held. A relaxation stops, often at its first step in the second functional, once it is predicted to gain under 4 meV more in the first or 8 meV in the second, and that gain is counted. One that runs out of steps may have up to 50 meV left. The size correction (after Kumagai and Oba) uses a static permittivity of 6 to 127 by axis. Of three sites it is on the one that is lowest at a charge of +2, by 1.14 and 2.23 eV in PBEsol. Its other charges were started only there, and on another site its levels may differ. Of the eight sites that O has, only three were calculated.", "Aligned by the mean electrostatic potential, HSE06's valence-band top lies 0.68 eV below r²SCAN's, and its conduction-band bottom 0.43 eV above r²SCAN's, whose gap is 1.55 eV with the supercell's settings. These values leave out spin–orbit coupling, which hardly changes the ground state's gap. Unless it is said below, a deep level stays put while those edges move, so its depth changes by that edge's shift.", "At the level (+2/+1) the electron is localised on a single V (one with 6 O neighbours). Its energy is taken from the orbital that it fills, in the distorted cell with that orbital empty, since r²SCAN would spread it out, and moves with the conduction-band bottom from r²SCAN to HSE06. The level (+1/0) isn't given: a further electron may well be held like the one before it, but this method can't show how deeply. It isn't known whether the defect can turn negative.", "At a charge of +2, its nearest V (at first 1.58 Å away) moves about 0.85 Å outwards. At a charge of +1 the defect has the localised electron. 63% of its orbital is on one V, with 8% on another V nearby. The first V's 6 bonds to O, of 1.68 to 2.04 Å, lengthen by between 0.00 and 0.07 Å.", "These energies put the crystal 25 meV per atom above its competing phases of other formulas, which is within the functional's error, so it is taken as level with them, which narrows the chemical potentials' range or fixes them.", "At a charge of +1 the defect can capture a hole from the valence-band top, which frees 2.40 eV. The atoms then move, by 1.2 amu^½ Å in mass-weighted distance, and give 0.70 eV to phonons, so the emission peaks at 1.70 eV. Of that relaxation, 0.40 eV is the correction for the cell's size, mostly for the ions' polarisation beyond it. The motion and its forces are only those within the cell. By the forces that set off that motion, the phonons' mean energy is 91 meV, and so the Huang–Rhys factor is 7.7. That makes the band 0.59 eV wide at half its height in the cold, and 0.61 eV at 300 K. The two states' parabolas cross 1.0 eV up, which is the classical barrier to capture without light. Any error in HSE06's gap passes into these energies. Stiff modes rule the phonons' mean energy, so the Huang–Rhys factor is a lower bound. The hole is taken from its band's edge, though by this method it first traps itself in this crystal, by 0.37 eV, which would lower the zero-phonon line by as much. In our tests in GaN, this method's emission peaks were 0.15 to 0.9 eV too low.", "These numbers aren't settled, and are only for information. With the Fermi level at the valence-band top, the formation energy came out at 0.45 eV or less at a charge of 0. A bound isn't a run's energy, but that of the next charge with a weakly bound carrier added.", "O₂ is taken as no richer than at 1000 K and 1 bar, and all else is at 0 K. With the Fermi level less than 2.30 eV above the valence-band top its energy is below zero, so it would form until it had pushed the Fermi level back."]}, "run_times": {"this_property": ["Our DFT code, r²SCAN single point (11 atoms, 60 k-points): 7 s on 4 vCPUs (AMD EPYC).", "Our DFT code, HSE06 single point with band energies (11 atoms, 64 k-points, bands at 5 k-points): 89 s on 16 vCPUs (AMD EPYC).", "Our DFT code, r²SCAN single point with band energies (11 atoms, 189 k-points, bands at 4 k-points): 16 s on 4 vCPUs (AMD EPYC).", "Our DFT code, r²SCAN DFPT Γ-point phonons, permittivity and Born charges with their ground state (11 atoms, 100 k-points, further k-points of its own for the field's response): 35 s on 16 vCPUs (AMD EPYC).", "Our DFT code, r²SCAN DFPT Γ-point phonons with their ground state (11 atoms, 432 k-points): 59 s on 16 vCPUs (AMD EPYC).", "pydefect, finite-size charge corrections, 11 runs: 3 to 9 s each on 4 vCPUs (AMD EPYC), summing to 48 s.", "Its runs, timed or not, include those on the perfect crystal, and any on an element, but not those behind its hull of competing phases."]}}